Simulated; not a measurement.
{"material": "amorphous Ge₃₀Sb₈Se₃₅Te₂₇", "family": "selector and phase-change alloys", "design": {"base": "Se", "second": "Ge", "second_percent": 30, "third": "Te", "third_percent": 27, "fourth": "Sb", "fourth_percent": 8}, "nominal_atomic_percent": {"Ge": 30.0, "Sb": 8.0, "Se": 35.0, "Te": 27.0}, "method": "One cell of this glass, which learned potentials quenched from the melt and DFT then relaxed. One cell's values scatter about the glass's. The melts were cooled under a load, which was chosen to bring six trial glasses near their measured densities. So fast a quench leaves more disorder than a real glass has, and the composition may really crystallise or unmix. VASP then calculated the cells in r²SCAN+rVV10 at one k-point, without spin. A cell counts as relaxed if no force is over 0.15 eV/Å. A learned potential proposes how the ions follow a strain or a field, and directions in which it slides are pinned. That can leave one cell's modulus a fifth too high. The moduli are Voigt's averages, an upper bound. Neighbours are counted within 0.4 Å of the sum of their covalent radii but not across four-membered rings, and their means are over the atoms. The mean bond length averages each kind of bond's median. The formation energy is from the elements' crystals and molecules, whose runs had their own cutoff and k-meshes, with no correction. The electrons' responses are plain r²SCAN's. The spectrum is of independent electrons on a finer mesh, with the empty bands raised by HSE06's shift. Tauc's line is fitted where α is 100,000 to 400,000 per cm. The index is at 1550 nm, from that spectrum alone. The index leaves out the defects' absorption, below the Tauc gap or under 0.25 eV in r²SCAN. A nearly gapless cell's index can be a fifth from the others'.", "check_against_measurements": {"summary": "Against measurements on chalcogenide films and glasses, this method's mean error, and its root-mean-square error in a change, were: density 3% low and 4% (32 cases, and 1 with no value); Young's modulus 14% low and 20% (32 cases); index 7% high and 11% (18 cases); dielectric constant κ 4% high and 24% (8 cases, and 2 with no value); Tauc gap 22% low and 29% (27 cases). Over amorphous materials of all sorts, they were 1% high and 2% for 50 bond lengths, and 1% high and 13% for 53 coordination numbers. Between like materials the Tauc gap did no better than predicting no change. There were too few cases to judge dielectric constant κ. No formation energy or thermal conductivity was compared.", "properties": {"density": {"bar": "met", "least_change_taken_as_resolved": "10%"}, "Young's modulus": {"bar": "missed, with an error in a change of 20%, against a bar of 13% and 44% for predicting no change", "least_change_taken_as_resolved": "22%"}, "refractive index": {"bar": "missed, with an error in a change of 11%, against a bar of 3.5% and 22% for predicting no change", "least_change_taken_as_resolved": "13%"}, "mean bond length": {"bar": "missed, with an error in a change of 2.7% among films, against a bar of 2% and 22% for predicting no change", "least_change_taken_as_resolved": "4%"}, "mean coordination number": {"bar": "missed, with an error in a change of 13% (15% among films), against a bar of 10% and 69% for predicting no change", "least_change_taken_as_resolved": "17%"}}, "failed": {"Tauc gap, between like materials": "an error in a change of 29%, against a bar of 9% and 24% for predicting no change"}}, "atoms_in_the_cell": {"Ge": 30, "Sb": 8, "Se": 35, "Te": 27}, "density_g_per_cm3": 5.004, "youngs_modulus_gpa": 20.259, "mean_coordination": 2.7, "mean_bond_length_angstrom": 2.574, "formation_energy_ev_per_atom": -0.086, "static_dielectric_constant": 18.858, "refractive_index": 3.556, "tauc_gap_ev": 0.856, "bulk_modulus_gpa": 16.799, "shear_modulus_gpa": 7.798, "electronic_dielectric_constant": 10.997, "hse06_gap_between_levels_at_gamma_ev": 0.883, "failures": [], "structure_from_the_learned_potential": {"cubic_cell_side_angstrom": 14.588, "positions_angstrom": {"Ge": [[3.792, 8.225, 13.361], [11.521, 9.016, 0.04], [11.0, 9.605, 5.962], [3.287, 7.9, 5.454], [1.685, 2.914, 12.173], [6.741, 12.548, 2.017], [12.572, 0.28, 0.295], [8.173, 12.115, 5.099], [2.966, 0.309, 6.894], [4.107, 4.78, 3.88], [1.77, 14.553, 13.682], [6.578, 10.022, 12.816], [13.077, 6.825, 2.345], [4.962, 6.279, 1.893], [6.65, 14.151, 7.744], [1.954, 7.702, 10.535], [10.445, 3.358, 4.698], [0.169, 5.136, 9.699], [1.698, 12.155, 4.867], [9.548, 5.363, 11.273], [5.045, 10.182, 4.1], [1.212, 5.457, 6.605], [0.29, 12.821, 7.952], [0.209, 1.924, 6.482], [8.068, 12.779, 10.957], [8.34, 2.867, 8.235], [9.501, 9.061, 11.401], [3.743, 4.433, 12.013], [7.231, 2.578, 11.707], [14.47, 6.263, 13.485]], "Sb": [[2.892, 11.367, 1.249], [13.803, 14.457, 10.936], [10.383, 6.279, 7.004], [10.897, 4.798, 0.091], [10.941, 0.255, 3.501], [4.582, 10.074, 9.676], [11.494, 11.176, 9.338], [9.347, 0.575, 13.17]], "Se": [[14.099, 7.309, 10.311], [8.628, 8.702, 13.507], [8.998, 7.238, 9.89], [0.966, 7.741, 5.962], [11.496, 1.593, 5.831], [11.502, 6.028, 12.468], [7.739, 14.015, 3.794], [5.407, 9.146, 0.273], [7.835, 4.776, 12.767], [1.175, 2.134, 14.424], [1.641, 0.156, 4.935], [14.097, 3.479, 11.27], [2.676, 12.915, 8.177], [11.806, 1.914, 13.327], [4.481, 12.377, 3.313], [2.153, 2.164, 8.045], [13.585, 0.22, 8.101], [14.184, 11.566, 6.142], [13.739, 4.655, 7.589], [12.116, 8.992, 7.967], [2.232, 9.447, 8.87], [5.205, 0.778, 6.318], [3.632, 13.705, 0.243], [11.723, 9.877, 11.554], [9.727, 2.435, 2.638], [9.049, 8.216, 5.885], [8.723, 0.629, 7.364], [3.6, 8.5, 3.123], [6.124, 13.913, 10.047], [8.382, 10.606, 9.885], [7.458, 12.863, 13.194], [14.211, 11.914, 10.116], [6.75, 11.885, 6.994], [4.286, 9.863, 6.334], [10.729, 7.129, 1.508]], "Te": [[13.605, 4.492, 0.888], [10.628, 12.201, 5.951], [10.437, 3.438, 9.721], [7.499, 6.124, 2.797], [13.53, 0.992, 2.563], [11.212, 10.685, 2.241], [1.595, 4.046, 4.454], [6.122, 3.44, 9.368], [2.672, 5.441, 8.871], [3.878, 11.703, 11.85], [4.982, 2.343, 13.2], [5.362, 2.518, 3.393], [10.299, 14.117, 10.73], [8.308, 4.37, 6.004], [12.751, 9.273, 4.07], [5.298, 7.794, 11.24], [6.514, 3.94, 1.298], [0.476, 11.907, 2.479], [10.425, 13.416, 0.595], [14.149, 13.076, 13.669], [2.686, 5.921, 14.139], [11.997, 5.432, 4.718], [14.289, 8.533, 0.417], [4.875, 5.957, 6.117], [7.617, 10.147, 3.347], [2.149, 0.487, 11.094], [1.893, 10.045, 12.89]]}}, "structure_relaxed_by_dft": {"cubic_cell_side_angstrom": 14.592, "positions_angstrom": {"Ge": [[3.822, 8.278, 13.352], [11.479, 8.878, 14.527], [10.963, 9.516, 5.861], [3.254, 7.896, 5.468], [1.672, 2.929, 12.162], [6.84, 12.396, 1.957], [12.534, 0.377, 0.326], [8.189, 12.125, 5.1], [2.981, 0.305, 6.94], [3.964, 4.84, 3.702], [1.744, 14.553, 13.699], [6.708, 9.998, 12.723], [13.266, 6.889, 2.354], [5.13, 6.336, 1.8], [6.637, 14.053, 7.846], [2.069, 7.719, 10.468], [10.349, 3.498, 4.795], [0.223, 5.15, 9.717], [1.667, 12.108, 5.027], [9.625, 5.189, 11.233], [5.106, 10.084, 4.101], [1.177, 5.488, 6.587], [0.234, 12.837, 8.108], [0.176, 1.9, 6.458], [7.857, 12.624, 11.43], [8.332, 2.758, 8.162], [9.638, 8.926, 11.239], [3.692, 4.469, 11.93], [7.188, 2.528, 11.646], [14.504, 6.316, 13.397]], "Sb": [[2.879, 11.344, 1.291], [13.692, 14.523, 11.054], [10.72, 6.454, 7.154], [11.093, 4.632, 0.068], [10.927, 0.376, 3.601], [4.579, 10.302, 9.628], [11.133, 11.423, 9.515], [9.074, 0.777, 13.243]], "Se": [[14.206, 7.359, 10.352], [8.684, 8.614, 13.364], [9.051, 7.058, 9.846], [0.941, 7.8, 5.971], [11.427, 1.734, 5.918], [11.562, 5.921, 12.405], [7.714, 13.97, 3.718], [5.496, 9.187, 0.199], [7.868, 4.707, 12.7], [1.244, 2.144, 14.437], [1.654, 0.144, 4.983], [14.097, 3.54, 11.307], [2.652, 12.922, 8.213], [12.016, 1.974, 13.306], [4.507, 12.265, 3.288], [2.123, 2.194, 8.022], [13.555, 0.244, 8.176], [14.135, 11.543, 6.296], [13.73, 4.683, 7.63], [12.29, 8.59, 7.59], [2.243, 9.551, 8.9], [5.236, 0.686, 6.365], [3.576, 13.708, 0.313], [11.83, 9.794, 11.433], [9.73, 2.547, 2.706], [9.055, 8.1, 5.955], [8.727, 0.482, 7.397], [3.59, 8.465, 3.123], [6.066, 13.89, 10.132], [8.67, 10.456, 9.629], [7.022, 13.81, 13.483], [14.216, 12.024, 10.289], [6.78, 11.809, 6.994], [4.322, 9.84, 6.336], [10.881, 6.996, 1.53]], "Te": [[13.776, 4.54, 0.888], [10.638, 12.148, 5.98], [10.422, 3.212, 9.718], [7.59, 5.94, 2.819], [13.523, 1.014, 2.614], [11.142, 10.758, 1.991], [1.457, 4.149, 4.346], [6.114, 3.339, 9.308], [2.725, 5.413, 8.834], [3.929, 11.815, 11.897], [4.958, 2.444, 13.138], [5.033, 2.495, 3.224], [10.312, 13.91, 10.945], [8.217, 4.344, 6.084], [12.641, 9.398, 3.89], [5.326, 7.966, 11.182], [6.501, 3.861, 1.277], [0.495, 11.817, 2.602], [10.273, 13.717, 0.716], [14.096, 13.121, 13.767], [2.693, 5.977, 14.114], [12.041, 5.467, 4.707], [14.3, 8.601, 0.299], [4.807, 5.902, 6.017], [7.696, 10.048, 3.434], [2.099, 0.496, 11.116], [1.955, 10.079, 12.818]]}}, "run_times": ["melt and quench on a learned NEP in LAMMPS, and an anneal on PET-MAD-S 1.6, 6 runs (100 atoms): 1,046 to 1,083 s each on 4 vCPUs (AMD EPYC).", "r²SCAN+rVV10 relaxation in VASP, 6 runs (100 atoms): 507 to 1,237 s each on 16 vCPUs (AMD EPYC, Intel Xeon).", "r²SCAN response to a field in VASP, 4 runs (100 atoms): 1,063 to 3,052 s each on 16 vCPUs (AMD EPYC, Intel Xeon).", "r²SCAN+rVV10 force constants in VASP, 4 runs (100 atoms): 434 to 677 s each on 16 vCPUs (AMD EPYC, Intel Xeon).", "r²SCAN+rVV10 elastic constants in VASP, 6 runs (100 atoms): 702 to 1,998 s each on 16 vCPUs (AMD EPYC, Intel Xeon).", "HSE06 levels in VASP, 4 runs (100 atoms): 162 to 275 s each on 16 vCPUs (AMD EPYC, Intel Xeon).", "r²SCAN optical spectrum in VASP, 4 runs (100 atoms): 510 to 603 s each on 16 vCPUs (AMD EPYC, Intel Xeon)."]}